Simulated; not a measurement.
{"formula": "C3H4KN3O4", "space_group": "C2/m", "property": "electric field gradients and quadrupole couplings", "method": {"name": "r²SCAN+rVV10", "program": "dft", "known_error": "In our tests on 74 crystals, 83 quadrupole couplings of various elements lay typically 10% from the measured ones, and within 25% four times in five, though small ones can be far off."}, "notes": ["The gradients are for atoms at rest. Vzz is the tensor's principal value of largest size. A coupling is the size of eQVzz/h, for the isotope's tabulated quadrupole moment Q (Stone, IAEA, INDC(NDS)-0833, 2021). A site's number counts its element's sites in the structure's order.", "Our tests had no ²H, and no ¹⁴N in a molecule. Where water or a CH₃, NH₃ or NH₄ group turns, a measured coupling is an average, and can be far smaller.", "The remaining notes are on the crystal's structure and ground state.", "The gap in r²SCAN+rVV10 is typically 20 to 30% too narrow, by our tests."], "caution": "Some of these results are doubtful; see the notes after them.", "structure": {"cell": {"a": 10.832, "b": 16.388, "c": 6.976, "beta": 102.85}, "sites": [["K", "4i", 0.0776, 0, 0.2456], ["K", "4i", 0.4199, 0, 0.2402], ["C", "4g", 0, 0.3193, 0], ["C", "4h", 0, 0.2993, 0.5], ["C", "8j", 0.1015, 0.1697, 0.5968], ["C", "8j", 0.1009, 0.1893, 0.101], ["O", "4g", 0, 0.3943, 0], ["O", "4h", 0, 0.3739, 0.5], ["O", "4i", 0.1923, 0, 0.942], ["O", "4i", 0.3056, 0, 0.5407], ["O", "8j", 0.1962, 0.1548, 0.202], ["O", "8j", 0.1995, 0.1351, 0.6915], ["N", "4g", 0, 0.1478, 0], ["N", "4h", 0, 0.1279, 0.5], ["N", "8j", 0.1004, 0.2742, 0.0961], ["N", "8j", 0.101, 0.254, 0.5959], ["H", "8j", 0.1799, 0.2863, 0.6711], ["H", "8j", 0.1774, 0.3062, 0.1744], ["H", "8j", 0.1978, 0.0476, 0.861], ["H", "8j", 0.2268, 0.4524, 0.4031]], "relaxed_in": "r²SCAN+rVV10", "starting_structure": "a measured one from the Crystallography Open Database"}, "values": {"sites": {"K1": {"Vzz_1e21_V_per_m2": 0.77, "asymmetry": 0.14, "isotope": "39K", "quadrupole_coupling_size_MHz": 1.13, "highest_NQR_line_MHz": 0.565}, "K2": {"Vzz_1e21_V_per_m2": -1.73, "asymmetry": 0.26, "isotope": "39K", "quadrupole_coupling_size_MHz": 2.52, "highest_NQR_line_MHz": 1.27}, "C1": {"Vzz_1e21_V_per_m2": 2.72, "asymmetry": 0.44}, "C2": {"Vzz_1e21_V_per_m2": 2.64, "asymmetry": 0.56}, "C3": {"Vzz_1e21_V_per_m2": 2.88, "asymmetry": 0.65}, "C4": {"Vzz_1e21_V_per_m2": 2.74, "asymmetry": 0.83}, "O1": {"Vzz_1e21_V_per_m2": -13.5, "asymmetry": 0.59, "isotope": "17O", "quadrupole_coupling_size_MHz": 8.34, "highest_NQR_line_MHz": 2.36}, "O2": {"Vzz_1e21_V_per_m2": -13.8, "asymmetry": 0.46, "isotope": "17O", "quadrupole_coupling_size_MHz": 8.55, "highest_NQR_line_MHz": 2.47}, "O3": {"Vzz_1e21_V_per_m2": -13.8, "asymmetry": 0.89, "isotope": "17O", "quadrupole_coupling_size_MHz": 8.51, "highest_NQR_line_MHz": 2.29}, "O4": {"Vzz_1e21_V_per_m2": -13.5, "asymmetry": 0.92, "isotope": "17O", "quadrupole_coupling_size_MHz": 8.35, "highest_NQR_line_MHz": 2.24}, "O5": {"Vzz_1e21_V_per_m2": -12.7, "asymmetry": 0.69, "isotope": "17O", "quadrupole_coupling_size_MHz": 7.88, "highest_NQR_line_MHz": 2.19}, "O6": {"Vzz_1e21_V_per_m2": -12.2, "asymmetry": 0.87, "isotope": "17O", "quadrupole_coupling_size_MHz": 7.53, "highest_NQR_line_MHz": 2.03}, "N1": {"Vzz_1e21_V_per_m2": 6.12, "asymmetry": 0.97, "Vzz_axis": "at 30° to its shortest bond (to C)", "isotope": "14N", "quadrupole_coupling_size_MHz": 3.03, "highest_NQR_line_MHz": 3.0}, "N2": {"Vzz_1e21_V_per_m2": 6.04, "asymmetry": 0.89, "Vzz_axis": "at 31° to its shortest bond (to C)", "isotope": "14N", "quadrupole_coupling_size_MHz": 2.98, "highest_NQR_line_MHz": 2.9}, "N3": {"Vzz_1e21_V_per_m2": -6.3, "asymmetry": 0.44, "Vzz_axis": "at 89° to the line to its nearest atom, an H", "isotope": "14N", "quadrupole_coupling_size_MHz": 3.12, "highest_NQR_line_MHz": 2.68}, "N4": {"Vzz_1e21_V_per_m2": -6.15, "asymmetry": 0.49, "Vzz_axis": "at 90° to the line to its nearest atom, an H", "isotope": "14N", "quadrupole_coupling_size_MHz": 3.04, "highest_NQR_line_MHz": 2.65}, "H1": {"Vzz_1e21_V_per_m2": 2.35, "asymmetry": 0.23, "isotope": "2H", "quadrupole_coupling_size_MHz": 0.162, "highest_NQR_line_MHz": 0.131}, "H2": {"Vzz_1e21_V_per_m2": 2.59, "asymmetry": 0.22, "isotope": "2H", "quadrupole_coupling_size_MHz": 0.179, "highest_NQR_line_MHz": 0.144}, "H3": {"Vzz_1e21_V_per_m2": 3.79, "asymmetry": 0.11, "isotope": "2H", "quadrupole_coupling_size_MHz": 0.262, "highest_NQR_line_MHz": 0.204}, "H4": {"Vzz_1e21_V_per_m2": 3.76, "asymmetry": 0.11, "isotope": "2H", "quadrupole_coupling_size_MHz": 0.26, "highest_NQR_line_MHz": 0.202}}}, "ground_state": {"method": "r²SCAN+rVV10", "program": "dft", "energy_above_hull_meV_per_atom": 1, "magnetic_order": "none"}, "notes_on_the_results": {"notes": ["By Löwdin's projections, N1's p orbital along the axis of Vzz holds 1.11 electrons, and the two across it 1.48 each on average; N3's p orbital along the axis of Vzz holds 1.58 electrons, and the two across it 1.26 each on average; N4's p orbital along the axis of Vzz holds 1.57 electrons, and the two across it 1.26 each on average. These counts move charge from anions to cations, so they compare only between sites with like neighbours, and to about 0.03 electron. In our tests such counts followed large changes of a gradient, but not always those of about 10%.", "Where the asymmetry is near 1, Vzz's sign and axis say little."]}, "run_times": {"this_property": ["r²SCAN+rVV10 single point with electric field gradients (60 atoms, 80 k-points): 26 s on 16 vCPUs (AMD EPYC).", "r²SCAN+rVV10 single point (60 atoms, 80 k-points): 39 s on 16 vCPUs (AMD EPYC).", "Together these used 17 vCPU-minutes."]}}